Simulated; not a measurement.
{"formula": "AgFeP2O7", "space_group": "P2_1/c", "property": "refractive index and optical absorption", "method": {"name": "r²SCAN+U by independent particles, moved to HSE06's gap, without excitons, local fields, phonons or spin–orbit coupling", "program": "dft", "known_error": "We have no test on magnets, and in our tests on 54 other crystals with direct gaps over 1.2 eV, it missed the refractive index measured below the gap by 3% on average."}, "notes": ["In a magnet one shift for all transitions is crude, and those within an ion's own shell, which colour many such crystals, are missing.", "The onsets share the error of HSE06's gap. In our tests on 44 magnetic insulators of 3d metals, HSE06 missed the measured gap, mostly an edge of absorption, by 0.7 eV on average, and was usually too wide.", "Coordinates of k are in the reciprocal axes of the conventional cell.", "The remaining notes are on the crystal's structure and ground state.", "In our tests on oxides, the gap in r²SCAN with a U missed measured ones by 0.5 eV on average, and was about as often too wide as too narrow.", "r²SCAN+U can choose the wrong magnetic order, or give one to a crystal that really has none."], "structure": {"cell": {"a": 7.362, "b": 8.016, "c": 9.606, "beta": 111.85}, "sites": [["Ag", "4e", 0.2009, 0.0259, 0.1841], ["Fe", "4e", 0.2405, 0.008, 0.7478], ["P", "4e", 0.1754, 0.7079, 0.9521], ["P", "4e", 0.4235, 0.2465, 0.0428], ["O", "4e", 0.0366, 0.5843, 0.8456], ["O", "4e", 0.141, 0.6114, 0.3962], ["O", "4e", 0.1879, 0.6973, 0.113], ["O", "4e", 0.311, 0.2094, 0.8785], ["O", "4e", 0.3133, 0.1336, 0.6028], ["O", "4e", 0.3821, 0.6536, 0.9446], ["O", "4e", 0.4887, 0.0892, 0.1393]], "relaxed_in": "r²SCAN+U (U = 2.5 eV on Fe)", "starting_structure": "a measured one from the Crystallography Open Database"}, "values": {"refractive_index_at_long_wavelengths": 1.8, "electronic_permittivity": 3.25, "refractive_index_at_589_nm": 1.85, "refractive_index_at_589_nm_by_polarisation": {"nearly perpendicular to the bc plane": 1.83, "at 8° from c": 1.85, "along b": 1.85}, "birefringence_at_long_wavelengths": 0.022, "birefringence_at_589_nm": 0.02, "abbe_number": 21, "onset_of_direct_absorption_at_1_per_μm_eV": 3.43, "onset_above_band_gap_eV": 0.01, "onset_of_direct_absorption_at_10_per_μm_eV": 3.49, "direct_absorption_at_589_nm_per_μm": 0, "efficiency_of_an_ideal_solar_cell_0.5_μm_thick_by_direct_absorption_percent": 1.6}, "ground_state": {"method": "r²SCAN+U", "program": "dft", "energy_above_hull_meV_per_atom": 0, "magnetic_order": "antiferromagnetic"}, "notes_on_the_results": {"notes": ["Every transition is moved up by 1.26 eV, which makes the least direct gap 3.42 eV, as in HSE06. That is also its band gap.", "The transition across r²SCAN+U's least direct gap, at the zone-boundary point k = (0, 0.5, 0), is forbidden or nearly so: its Kane energy 2|p|²/m is under 0.01 eV. No transition at that point up to 3.0 eV higher has a mean Kane energy of 1 eV. But absorption is strong just above that gap, so the transition across the least direct gap doesn't describe the edge.", "The polarisations' onsets lie close together: their spread, from where one reaches 1 per μm to where all do, is 0.05 eV.", "Up to 10 eV, the mean ε₂, smoothed, has peaks of 1.1 at 3.6 eV, 1.0 at 4.2 eV, 1.9 at 5.0 eV and 1.2 at 5.9 eV."]}, "run_times": {"this_property": ["HSE06 single point with band energies (44 atoms, 20 k-points, bands at 7 k-points, spin-polarised): 1.8 min on 32 vCPUs (AMD EPYC).", "r²SCAN+U single point with independent-particle optics, 2 runs (44 atoms, 72 k-points, spin-polarised): 2.2 min (1 k-point for the optics, 80 empty bands) and 57 min (139 empty bands) on 16 vCPUs (AMD EPYC).", "Together these used 17 vCPU-hours."]}}